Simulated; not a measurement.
{"material": "amorphous SiO₂/largely crystalline HfO₂ with an oxide layer of 50% Tb and 50% Zr", "family": "dipole layers between amorphous silica and largely crystalline hafnia", "design": {"dopant": "Zr", "codopant": "Tb", "share": 50}, "added_cations_1e14_per_cm2": {"Tb": 3.63, "Zr": 3.63}, "method": "Learned potentials made this structure. NEP89 quenched the two films, and PET-MAD relaxed them, and then, with every mass set to 25 u, melted the middle of the stack at 5000 K, held it at 3200 K for 4.5 ps, cooled it to 1400 K in 9 ps and then to 100 K, and relaxed it. r²SCAN in our DFT code at 500 eV (PAW, Γ point, dipole correction) then relaxed it for up to 12 steps, towards 0.12 eV/Å. Atoms tagged 0 stayed where the potentials put them, and those tagged 2 moved as one body. The undoped stacks' and crystalline oxides' values were calculated beforehand in our DFT code, with the same PAW files. A threshold shift is the vacuum step of a blank, which is the same stack with a layer of HfO₂, less this stack's. The learned potential is poor for open 4f shells, so it melted Y in place of Tb, and only the DFT relaxation tells the two apart. There Tb is trivalent, with its 4f electrons held in the core, so their levels are left out of the gap.", "check_against_measurements": "This method missed its check: for six elements, differences between mean shifts were 0.32 V off, where 0.25 was allowed and predicting no change gives 0.44. That supports a large change's direction, and not its size. The other quantities are unchecked. No measured shift was compared for Tb. No measured shift was compared for Zr.", "limits": "There is no silicon channel, gate metal or fixed charge, and the layer was put at the interface by hand. The potentials have no explicit long-range electrostatics. PET-MAD's energies favour large dipoles more than r²SCAN's do, so it probably exaggerates differences between layers. The slab's free faces can set its gap. The melt's height is fixed by an assumed volume for each oxide, which the added thickness mostly repeats.", "note": "This is one small glass. Its step scatters from glass to glass by 0.6 to 1.2 V, depending on the layer, so only the mean of many is a prediction. A state's shares are as our DFT code divides it among the atoms, and another division would give other shares.", "caution": "Some of these results are doubtful; see the notes after them.", "zero_of_the_shifts": "The blank only adds HfO₂ to HfO₂, which should shift nothing, yet its vacuum step lies 0.26 ± 0.05 V from that of the stack with no layer, for an unknown cause. So the zero of these shifts is unsure by about that much, and those from the blank were mostly more negative than the measured ones.", "threshold_shift_of_all_cells_V": {"mean": -0.348, "standard_error": 0.06, "cells": 125, "mean_from_the_stack_with_no_layer": -0.085}, "r2SCAN": {"vacuum_step_hafnia_less_silica_eV": -1.856, "slab_gap_eV": 3.776, "highest_filled_state_shares": {"O": 0.95, "Si": 0.02, "Hf": 0.0, "Tb": 0.03, "Zr": 0.0}, "lowest_empty_state_shares": {"O": 0.42, "Si": 0.0, "Hf": 0.23, "Tb": 0.04, "Zr": 0.31}, "threshold_shift_V": 0.216, "largest_force_left_eV_per_angstrom": 0.077, "dopants": {"Tb": {"effective_coordination_number": 4.93, "oxygen_bond_angstrom": 2.254, "share_of_its_oxygens_on_Si": 0.53, "share_of_its_oxygens_on_Hf": 0.42}, "Zr": {"effective_coordination_number": 5.56, "oxygen_bond_angstrom": 2.081, "share_of_its_oxygens_on_Si": 0.16, "share_of_its_oxygens_on_Hf": 0.74}}, "Si_O_Si_bridges": 42, "oxygens_on_one_Si": 12, "O_O_bonds": 0}, "HSE06_on_that_structure": {"vacuum_step_hafnia_less_silica_eV": -1.973, "slab_gap_eV": 4.845}, "structure_from_the_learned_potentials": {"cell_angstrom": [10.5, 10.5, 29.0], "elements": "O O Si O Si O Si O O O O Si O Si O O Si O O O O O O Si O O O O Si O O O Si Si Si O O Si O O Si O Si O O Si Si O O Si O Si Si O Si Si O O O O O O O O O O O Si O O Si Si O O Hf Hf O O O Hf Hf O O O O Hf Hf O Hf O Hf Hf O O O O O O O Hf Hf O O O O O O O O O Hf Hf O O O Hf Hf O O Hf O Hf O O O O Hf O Hf Hf O Hf Hf O O O O O Hf O Hf O O O O Tb Tb O Zr O O O O O Zr O O O Tb Zr O Tb O Zr O O", "tags": "0000110011101101010100000011000010000101101100111010111101000110010010101112212211121221222121112122111121111221121212222122211122211222121212211111111111111111111111", "positions_angstrom": [[2.664, 7.051, 7.367], [5.564, 3.476, 7.838], [6.219, 0.589, 6.868], [2.446, 10.055, 8.778], [5.797, 2.492, 10.963], [8.289, 0.376, 10.359], [6.163, 3.412, 6.338], [1.375, 8.033, 5.334], [5.374, 9.911, 13.785], [6.585, 6.49, 9.928], [9.877, 9.259, 11.638], [8.824, 4.387, 7.156], [4.787, 5.673, 11.899], [7.803, 4.23, 16.118], [7.292, 1.156, 7.98], [10.179, 6.955, 12.37], [5.41, 6.345, 5.844], [4.061, 7.075, 9.733], [6.736, 7.254, 5.535], [0.178, 0.024, 9.612], [0.376, 8.959, 7.586], [8.032, 5.595, 7.836], [9.531, 3.603, 8.396], [0.558, 3.048, 8.418], [3.46, 4.846, 8.417], [6.916, 9.828, 6.134], [6.874, 5.24, 15.174], [5.684, 2.577, 12.568], [0.179, 8.973, 5.987], [4.008, 6.889, 5.15], [3.392, 2.081, 8.438], [5.607, 4.732, 5.52], [0.772, 2.801, 11.589], [7.649, 8.38, 6.326], [3.836, 6.4, 8.294], [9.908, 4.815, 6.015], [5.872, 1.86, 5.871], [9.788, 0.229, 10.896], [5.21, 6.528, 7.443], [0.99, 8.063, 10.027], [7.229, 6.807, 15.121], [7.77, 8.082, 7.936], [5.243, 6.788, 10.852], [9.086, 7.116, 9.938], [9.162, 8.438, 5.688], [3.307, 0.58, 7.816], [7.834, 6.796, 8.939], [10.344, 1.423, 11.8], [10.486, 3.991, 12.322], [0.934, 4.253, 5.91], [2.252, 2.654, 12.187], [4.21, 3.451, 8.702], [7.228, 1.284, 9.592], [6.843, 2.898, 16.346], [1.041, 9.332, 8.989], [6.235, 8.814, 12.934], [0.987, 2.714, 5.288], [4.598, 3.403, 10.314], [1.383, 4.032, 7.439], [1.86, 5.415, 5.276], [4.829, 0.07, 7.564], [0.983, 3.006, 9.956], [7.249, 2.813, 10.24], [2.594, 0.757, 6.361], [7.766, 3.491, 6.356], [9.238, 4.149, 15.447], [0.278, 0.039, 5.481], [2.464, 6.873, 5.747], [5.558, 8.216, 11.619], [0.528, 1.597, 7.67], [10.182, 7.724, 10.96], [1.073, 1.298, 6.14], [3.745, 7.313, 15.701], [1.119, 6.634, 16.195], [8.894, 5.168, 19.69], [2.464, 8.733, 23.429], [0.994, 8.736, 22.036], [2.008, 3.296, 16.611], [8.965, 8.744, 21.828], [2.466, 1.731, 23.428], [8.902, 8.779, 19.666], [9.23, 10.042, 15.323], [6.774, 1.67, 19.12], [1.318, 10.484, 23.85], [0.91, 8.787, 14.018], [2.465, 5.229, 23.426], [10.382, 3.482, 22.313], [6.236, 10.488, 16.334], [7.719, 5.235, 23.413], [3.763, 6.982, 23.799], [5.128, 6.984, 22.323], [3.5, 1.614, 19.802], [3.762, 10.482, 23.804], [7.67, 4.829, 17.676], [9.97, 2.007, 17.987], [6.928, 8.872, 19.317], [8.965, 1.734, 21.831], [4.863, 3.51, 20.122], [0.997, 5.232, 22.03], [5.126, 10.483, 22.326], [3.581, 5.249, 19.718], [7.622, 3.662, 19.895], [2.239, 8.472, 18.011], [4.868, 6.976, 20.131], [3.711, 8.737, 21.843], [10.278, 5.226, 18.235], [10.15, 7.071, 20.144], [2.324, 5.372, 18.108], [4.889, 10.48, 20.108], [6.24, 8.735, 22.03], [5.129, 3.482, 22.323], [9.519, 8.754, 13.76], [10.147, 3.401, 20.162], [6.243, 1.732, 22.036], [9.846, 0.02, 20.26], [10.384, 6.984, 22.312], [3.4, 8.81, 19.629], [9.016, 6.987, 23.781], [6.572, 10.481, 23.848], [7.718, 8.735, 23.415], [8.968, 5.236, 21.828], [6.127, 7.08, 18.509], [1.318, 3.484, 23.85], [9.014, 10.486, 23.791], [3.714, 1.73, 21.842], [8.327, 0.048, 18.333], [3.049, 1.573, 16.291], [2.364, 6.984, 20.035], [7.72, 1.732, 23.419], [10.38, 10.486, 22.316], [3.763, 3.479, 23.799], [6.192, 10.442, 18.35], [8.8, 1.757, 19.692], [6.243, 5.235, 22.029], [6.573, 3.487, 23.844], [1.321, 6.981, 23.844], [4.124, 2.454, 14.866], [9.013, 3.485, 23.784], [9.914, 0.043, 17.051], [3.714, 5.23, 21.843], [6.196, 3.484, 18.461], [0.996, 1.735, 22.034], [6.574, 6.985, 23.843], [2.345, 3.309, 19.623], [6.745, 7.503, 16.535], [10.47, 5.306, 13.925], [3.766, 3.928, 12.822], [2.36, 0.057, 19.703], [2.729, 5.572, 16.025], [1.312, 0.45, 16.542], [7.724, 6.734, 19.599], [2.269, 4.992, 14.216], [4.327, 1.73, 17.893], [5.022, 5.265, 18.175], [0.974, 7.008, 18.484], [3.637, 10.188, 15.708], [8.757, 7.064, 14.682], [6.175, 7.597, 14.129], [1.942, 8.801, 15.806], [5.138, 8.864, 15.687], [10.08, 8.655, 17.952], [5.994, 1.489, 14.587], [4.844, 8.736, 17.982], [0.861, 3.543, 18.271], [7.725, 9.323, 12.888], [5.745, 0.98, 10.281]]}, "structure_after_r2SCAN": {"cell_angstrom": [10.5, 10.5, 29.0], "elements": "O O Si O Si O Si O O O O Si O Si O O Si O O O O O O Si O O O O Si O O O Si Si Si O O Si O O Si O Si O O Si Si O O Si O Si Si O Si Si O O O O O O O O O O O Si O O Si Si O O Hf Hf O O O Hf Hf O O O O Hf Hf O Hf O Hf Hf O O O O O O O Hf Hf O O O O O O O O O Hf Hf O O O Hf Hf O O Hf O Hf O O O O Hf O Hf Hf O Hf Hf O O O O O Hf O Hf O O O O Tb Tb O Zr O O O O O Zr O O O Tb Zr O Tb O Zr O O", "tags": "0000110011101101010100000011000010000101101100111010111101000110010010101112212211121221222121112122111121111221121212222122211122211222121212211111111111111111111111", "positions_angstrom": [[2.664, 7.051, 7.367], [5.564, 3.476, 7.838], [6.219, 0.589, 6.868], [2.446, 10.055, 8.778], [5.821, 2.601, 10.925], [8.306, 0.498, 10.328], [6.163, 3.412, 6.338], [1.375, 8.033, 5.334], [5.228, 10.084, 13.599], [6.586, 6.517, 9.908], [9.74, 9.253, 11.514], [8.824, 4.387, 7.156], [4.824, 5.813, 11.898], [7.678, 4.419, 15.961], [7.292, 1.156, 7.98], [10.175, 7.016, 12.343], [5.41, 6.345, 5.844], [4.044, 7.113, 9.711], [6.736, 7.254, 5.535], [0.188, 0.036, 9.589], [0.376, 8.959, 7.586], [8.032, 5.595, 7.836], [9.531, 3.603, 8.396], [0.558, 3.048, 8.418], [3.46, 4.846, 8.417], [6.916, 9.828, 6.134], [6.791, 5.428, 14.979], [5.738, 2.739, 12.514], [0.179, 8.973, 5.987], [4.008, 6.889, 5.15], [3.392, 2.081, 8.438], [5.607, 4.732, 5.52], [0.76, 2.794, 11.585], [7.649, 8.38, 6.326], [3.836, 6.4, 8.294], [9.908, 4.815, 6.015], [5.872, 1.86, 5.871], [9.784, 0.258, 10.85], [5.21, 6.528, 7.443], [0.996, 8.077, 10.025], [7.146, 6.997, 14.969], [7.77, 8.082, 7.936], [5.253, 6.884, 10.807], [9.106, 7.067, 9.902], [9.162, 8.438, 5.688], [3.307, 0.58, 7.816], [7.836, 6.792, 8.922], [10.365, 1.395, 11.806], [10.436, 3.974, 12.288], [0.934, 4.253, 5.91], [2.237, 2.686, 12.186], [4.21, 3.451, 8.702], [7.231, 1.37, 9.57], [6.714, 3.098, 16.193], [1.045, 9.338, 8.981], [6.172, 9.044, 12.772], [0.987, 2.714, 5.288], [4.58, 3.466, 10.311], [1.383, 4.032, 7.439], [1.86, 5.415, 5.276], [4.829, 0.07, 7.564], [0.978, 2.991, 9.954], [7.248, 2.918, 10.168], [2.594, 0.757, 6.361], [7.766, 3.491, 6.356], [9.137, 4.277, 15.361], [0.278, 0.039, 5.481], [2.464, 6.873, 5.747], [5.581, 8.368, 11.456], [0.528, 1.597, 7.67], [10.168, 7.733, 10.912], [1.073, 1.298, 6.14], [3.658, 7.521, 15.482], [1.024, 6.839, 15.932], [8.74, 5.39, 19.446], [2.29, 8.959, 23.193], [0.82, 8.962, 21.799], [1.878, 3.504, 16.389], [8.791, 8.97, 21.592], [2.292, 1.957, 23.192], [8.757, 8.999, 19.439], [9.066, 10.258, 15.167], [6.624, 1.888, 18.916], [1.145, 10.71, 23.613], [0.756, 9.174, 13.8], [2.292, 5.455, 23.19], [10.208, 3.708, 22.077], [6.159, 10.641, 16.157], [7.545, 5.461, 23.177], [3.59, 7.208, 23.562], [4.954, 7.21, 22.087], [3.325, 1.826, 19.57], [3.588, 10.708, 23.568], [7.514, 5.062, 17.492], [9.82, 2.226, 17.762], [6.778, 9.088, 19.124], [8.791, 1.96, 21.595], [4.697, 3.728, 19.904], [0.823, 5.458, 21.794], [4.952, 10.709, 22.089], [3.405, 5.463, 19.484], [7.467, 3.886, 19.692], [2.094, 8.688, 17.778], [4.698, 7.198, 19.914], [3.537, 8.963, 21.606], [10.121, 5.454, 17.984], [10.001, 7.29, 19.908], [2.157, 5.581, 17.885], [4.722, 10.705, 19.885], [6.067, 8.96, 21.793], [4.956, 3.708, 22.086], [9.388, 8.942, 13.636], [9.995, 3.636, 19.922], [6.069, 1.958, 21.8], [9.711, 0.242, 20.027], [10.21, 7.21, 22.075], [3.243, 9.024, 19.394], [8.842, 7.213, 23.545], [6.399, 10.707, 23.611], [7.544, 8.961, 23.178], [8.795, 5.461, 21.592], [5.974, 7.299, 18.32], [1.144, 3.71, 23.613], [8.84, 10.712, 23.555], [3.541, 1.956, 21.606], [8.183, 0.261, 18.134], [2.922, 1.789, 16.056], [2.196, 7.201, 19.798], [7.546, 1.958, 23.182], [10.206, 10.712, 22.08], [3.589, 3.705, 23.562], [6.051, 10.654, 18.154], [8.649, 1.978, 19.461], [6.069, 5.461, 21.792], [6.4, 3.713, 23.608], [1.147, 7.207, 23.608], [4.084, 2.659, 14.705], [8.839, 3.711, 23.548], [9.792, 0.262, 16.859], [3.541, 5.455, 21.606], [6.037, 3.7, 18.272], [0.823, 1.96, 21.797], [6.401, 7.211, 23.606], [2.185, 3.523, 19.377], [6.619, 7.684, 16.364], [10.427, 5.377, 13.845], [3.753, 4.036, 12.751], [2.197, 0.269, 19.468], [2.663, 5.788, 15.843], [1.185, 0.659, 16.314], [7.569, 6.954, 19.4], [2.226, 5.141, 14.063], [4.178, 1.938, 17.672], [4.851, 5.486, 17.956], [0.814, 7.232, 18.238], [3.556, 10.411, 15.526], [8.686, 7.253, 14.592], [6.147, 7.818, 13.956], [1.84, 9.032, 15.562], [5.033, 9.05, 15.486], [9.944, 8.864, 17.727], [5.968, 1.637, 14.455], [4.703, 8.943, 17.774], [0.697, 3.766, 18.017], [7.628, 9.66, 12.796], [5.762, 1.073, 10.287]]}, "notes_on_the_results": {"known_limit": "Where our DFT code holds a lanthanide's 4f shell in the core, it uses pslibrary's PAW files with an added f projector. That projector was set by agreement with VASP, so a repeat in VASP isn't wholly independent. "}, "run_times": ["melt and quench of 2 cells with the learned potential PET-MAD, 64 runs (166 atoms): 2,493 to 5,575 s each on 4 vCPUs (AMD EPYC, Intel Xeon).", "r²SCAN relaxation in our DFT code, 127 runs (166 atoms): 112 to 939 s each on 16 vCPUs (AMD EPYC, Intel Xeon).", "HSE06 single point in our DFT code, 4 runs (166 atoms): 434 to 899 s each on 16 vCPUs (AMD EPYC, Intel Xeon)."]}